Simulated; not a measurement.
{"formula": "C22H32N12O10Zn", "space_group": "P-1", "property": "Bader charges", "method": {"name": "r²SCAN+rVV10, with Bader's analysis of the density", "program": "our DFT code", "known_error": "In our tests on over 100 crystals, our DFT code's and VASP's mean charges of an element differed by 0.01 e in the median, and by about 0.3 e at most, in perchlorates, where our DFT code's match a calculation with all the electrons."}, "notes": ["Sites are numbered by element in the order of the structure's list, and are given only where an element's atoms differ by 0.05 e or more.", "A Bader charge is not an oxidation state: in a salt it's usually smaller, and in an alloy it also counts how the atoms share the space.", "Our own script averages the atoms' charges, and gives any maximum of the density on a bond between two like atoms of a non-metal or metalloid to those atoms.", "The remaining notes are on the crystal's structure and ground state.", "In a crystal of molecules, the gap in r²SCAN+rVV10 was typically 35 to 45% narrower than by G₀W₀ in our tests."], "values": {"mean_charges_e": {"Zn": 1.47, "C": 0.59, "O": -1.26, "N": -0.92, "H": 0.29}, "charges_of_unlike_sites_e": {"C1": 0.32, "C2": 0.56, "C3": 1.43, "C4": -0.03, "C5": 0.55, "C6": 0.5, "C7": 0.32, "C8": 1.93, "C9": -0.01, "C10": -0.03, "C11": 1.0, "N1": -1.33, "N2": -1.24, "N3": -0.7, "N4": -0.77, "N5": -0.17, "N6": -1.33, "H1": 0.07, "H2": 0.07, "H3": 0.08, "H4": 0.64, "H5": 0.62, "H6": 0.06, "H7": 0.63, "H8": 0.64, "H9": 0.12, "H10": 0.08, "H11": 0.64, "H12": 0.06, "H13": 0.06, "H14": 0.64, "H15": 0.08, "H16": 0.1}, "mean_basin_volumes_Å3": {"Zn": 8.7, "C": 8.4, "O": 16.7, "N": 13.0, "H": 4.4}}, "structure": {"cell": {"a": 8.368, "b": 8.742, "c": 10.787, "alpha": 110.33, "beta": 107.41, "gamma": 102.51}, "sites": [["Zn", "1a", 0, 0, 0], ["C", "2i", 0.0679, 0.2839, 0.4528], ["C", "2i", 0.1149, 0.4951, 0.887], ["C", "2i", 0.1831, 0.1688, 0.6241], ["C", "2i", 0.2556, 0.4598, 0.9639], ["C", "2i", 0.289, 0.6401, 0.8068], ["C", "2i", 0.3325, 0.1309, 0.6933], ["C", "2i", 0.3311, 0.7339, 0.4481], ["C", "2i", 0.362, 0.2633, 0.4976], ["C", "2i", 0.4226, 0.5168, 0.9599], ["C", "2i", 0.4362, 0.6067, 0.876], ["C", "2i", 0.4866, 0.1641, 0.6684], ["O", "2i", 0.0426, 0.1485, 0.6419], ["O", "2i", 0.072, 0.9245, 0.1674], ["O", "2i", 0.1219, 0.2662, 0.1551], ["O", "2i", 0.2405, 0.011, 0.9877], ["O", "2i", 0.3695, 0.3161, 0.4073], ["N", "2i", 0.1294, 0.5858, 0.8113], ["N", "2i", 0.2107, 0.2367, 0.5289], ["N", "2i", 0.3596, 0.0626, 0.7895], ["N", "2i", 0.396, 0.8827, 0.2522], ["N", "2i", 0.4787, 0.9441, 0.1799], ["N", "2i", 0.5036, 0.2299, 0.5734], ["H", "2i", -0.017, 0.4478, 0.8858], ["H", "2i", 0.0062, 0.8141, 0.6597], ["H", "2i", 0.0213, 0.7091, 0.4919], ["H", "2i", 0.0074, 0.898, 0.2238], ["H", "2i", 0.0311, 0.3124, 0.1789], ["H", "2i", 0.1263, 0.41, 0.4563], ["H", "2i", 0.1858, 0.9049, 0.2021], ["H", "2i", 0.2065, 0.2775, 0.2462], ["H", "2i", 0.2307, 0.3869, 0.0236], ["H", "2i", 0.2633, 0.8195, 0.4235], ["H", "2i", 0.2756, 0.0272, 0.912], ["H", "2i", 0.2432, 0.5981, 0.3762], ["H", "2i", 0.3002, 0.7162, 0.7468], ["H", "2i", 0.3364, 0.9904, 0.0524], ["H", "2i", 0.3649, 0.7577, 0.5603], ["H", "2i", 0.4396, 0.3443, 0.1332]], "relaxed_in": "r²SCAN+rVV10", "starting_structure": "a measured one from the Crystallography Open Database"}, "ground_state": {"method": "r²SCAN+rVV10", "program": "our DFT code", "energy_above_hull_meV_per_atom": 180, "magnetic_order": "none"}, "notes_on_the_results": {"notes": ["The remaining notes are on the crystal's structure and ground state.", "Its volume ends 5% smaller than in the measured structure from which it began. The calculation leaves out thermal and zero-point expansion."]}, "run_times": {"this_property": ["Our DFT code, r²SCAN+rVV10 single point with Bader charges (77 atoms, 80 k-points): 78 s on 16 vCPUs (Intel Xeon)."]}}